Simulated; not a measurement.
{"formula": "NiIr2Ge3", "space_group": "R-3c", "property": "relaxed structure and formation energy", "method": {"name": "r²SCAN", "program": "our DFT code", "known_error": "On alloys and other crystals with few anions or none in our tests, it missed measured formation enthalpies by 0.05 eV per atom and volumes by 1.5% on average. Its competing phases and elements may have used any of our builds. Put on one zero, their energies agreed within 0.13 meV per atom in nine of ten, but about one magnetic run in fifty ended in another state."}, "notes": ["A learned potential took the relaxation's first steps, and DFT finished it. No distortion of lower symmetry was looked for, except any that an order of spins or orbitals brings, so the crystal may be unstable against one.", "The values with spin–orbit coupling rest on a further run, with no atom moved. All the others leave it out. In our tests on six compounds, our DFT code and VASP differed by 0.01 eV per atom on average in the coupling's effect on the formation energy.", "The hull is built from a list of measured and predicted phases of these elements, in the same method. Most of those were relaxed by a learned potential and then loosely by DFT, which in a few left the potential's cell as it was.", "In our tests the cohesive energies of 22 transition metals missed by 0.4 eV per atom on average, and a compound carries its elements' errors in proportion.", "The states at the Fermi level are averaged over about 0.1 eV.", "The formation energy is relative to ferromagnetic fcc Ni, fcc Ir and diamond Ge.", "Our list of phases has no other structure of this formula, so none was compared."], "values": {"formation_energy_eV_per_atom": -0.293, "energy_above_hull_meV_per_atom": 45, "cohesive_energy_eV_per_atom": 5.38, "band_gap_eV": 0.0, "states_at_fermi_level_per_eV_per_atom": 0.39, "unenhanced_sommerfeld_coefficient_mJ_per_K2_per_mol_of_atoms": 0.91, "density_g_per_cm3": 11.76, "volume_Å3_per_atom": 15.56, "magnetic_order": "none", "formation_energy_with_spin_orbit_eV_per_atom": -0.28, "band_gap_with_spin_orbit_eV": 0.0, "states_at_fermi_level_with_spin_orbit_per_eV_per_atom": 0.4, "dimensions_of_bonding": 3, "is_polar": false, "nearest_neighbours_Å": {"Ir–Ge": 2.47, "Ni–Ge": 2.5}, "neighbours": {"Ni": "6 Ge at 2.50 Å and 2 Ir at 2.58 Å", "Ir": "6 Ge (3 at 2.47 and 3 at 2.56 Å), 1 Ni at 2.58 Å and 1 Ir at 2.74 Å", "Ge": "4 Ir (2 at 2.47 and 2 at 2.56 Å) and 2 Ni at 2.50 Å"}, "shortest_distances_of_other_pairs_Å": {"Ge–Ge": 3.38}, "lowest_mixture_of_other_formulas": [{"formula": "NiIr3Ge4", "space_group": "Pm", "share_of_atoms": 0.667, "formation_energy_eV_per_atom": -0.338, "structure_is_from": "OQMD"}, {"formula": "NiIrGe2", "space_group": "Pmn2_1", "share_of_atoms": 0.333, "formation_energy_eV_per_atom": -0.338, "structure_is_from": "OQMD"}], "energy_above_that_mixture_meV_per_atom": 45}, "structure": {"cell": {"a": 6.395, "c": 15.816}, "sites": [["Ni", "6b", 0, 0, 0], ["Ir", "12c", 0, 0, 0.1634], ["Ge", "18e", 0.3375, 0, 0.25]], "relaxed_in": "r²SCAN", "before_relaxation": {"source": "a calculated one from the Alexandria database", "space_group": "R-3c", "cell": {"a": 6.47, "c": 15.927}, "sites": [["Ni", "6b", 0, 0, 0], ["Ir", "12c", 0, 0, 0.1636], ["Ge", "18e", 0.3373, 0, 0.25]]}}, "notes_on_the_results": {"notes": ["No lower state came from starting with parallel or opposed spins."]}, "run_times": {"relaxation_and_ground_state": ["The learned potential PET-OMat, first guess at the structure, which DFT may not use (12 atoms): 6 s on 4 vCPUs (AMD EPYC).", "Our DFT code, r²SCAN single point, 6 runs (12 atoms): from 10 s (6×6×6 k-mesh, spin-polarised, light settings) to 24 s (8×8×8 k-mesh) on 4 vCPUs (AMD EPYC), summing to 95 s.", "Our DFT code, r²SCAN single point, 5 runs (spin-polarised, light settings): from 9 s (12 atoms, 6×6×6 k-mesh) to 76 s (24 atoms, 108 k-points) on 16 vCPUs, summing to 2.8 min.", "Our DFT code, r²SCAN relaxation, 2 runs (12 atoms): 9 s (6×6×6 k-mesh, 6 steps) and 9 s (8×8×8 k-mesh, 5 steps) on 16 vCPUs (AMD EPYC).", "Our DFT code, r²SCAN single point with band energies (12 atoms, 6×6×6 k-mesh, bands at 162 k-points): 12 s on 16 vCPUs (AMD EPYC).", "Our DFT code, r²SCAN single point with density of states (12 atoms, 100 k-points, 800-point k-mesh for the density of states): 8 s on 16 vCPUs (AMD EPYC).", "Our DFT code, r²SCAN+SOC single point with density of states (12 atoms, 100 k-points, 800-point k-mesh for the density of states): 21 s on 16 vCPUs (AMD EPYC).", "Together these used 67 vCPU-minutes."]}}